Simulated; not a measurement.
{"formula": "La4FeO8", "space_group": "Cmmm", "property": "effective masses", "method": {"name": "r²SCAN+U without spin–orbit coupling or phonons, as the bare bands' conductivity masses, averaged over each edge's carriers at 300 K", "program": "The DFT code and BoltzTraP2 26.3.1"}, "notes": ["A carrier's mass is the harmonic mean over directions.", "The distance to the next band is the least at one k-point, among the states within 0.1 eV of the edge.", "The masses are averaged over magnetic domains.", "The moments are held in their order, which a real crystal may have lost at 300 K. Another order, even of nearly the same energy, can halve or double a heavy mass.", "These masses can depend strongly on the U, and with the same U two codes differed by a quarter in one of our tests. Real carriers in such a crystal may hop as small polarons, which are left out.", "The remaining notes are on the crystal's structure and ground state.", "In our tests on oxides, the gap in r²SCAN with a U missed measured ones by 0.5 eV on average, and was about as often too wide as too narrow.", "r²SCAN+U can choose the wrong magnetic order, or give one to a crystal that really has none."], "caution": "Some of these results are doubtful; see the notes after them.", "structure": {"cell": {"a": 5.289, "b": 12.988, "c": 5.312}, "sites": [["La", "4i", 0, 0.3638, 0], ["La", "4j", 0, 0.1373, 0.5], ["Fe", "2a", 0, 0, 0], ["O", "4i", 0, 0.1744, 0], ["O", "4j", 0, 0.3135, 0.5], ["O", "8o", 0.2431, 0, 0.2383]], "relaxed_in": "r²SCAN+U (U = 2.5 eV on Fe)", "starting_structure": "a calculated one from the Alexandria database"}, "values": {"electron_mass_mₑ": 35, "electron_masses_by_direction_mₑ": {"along b": 29, "along a": 33, "along c": 49}, "electron_density_of_states_mass_mₑ": 24, "effective_density_of_conduction_states_at_300_K_per_cm3": 3e+21, "distance_to_the_next_conduction_band_of_its_spin_eV": 0.0, "hole_mass_mₑ": 4.4, "hole_masses_by_direction_mₑ": {"along b": 3.0, "along c": 4.4, "along a": 8.1}, "hole_density_of_states_mass_mₑ": 7.0, "effective_density_of_valence_states_at_300_K_per_cm3": 4.6e+20, "distance_to_the_next_valence_band_of_its_spin_eV": 0.01}, "ground_state": {"method": "r²SCAN+U", "program": "dft", "energy_above_hull_meV_per_atom": 82, "magnetic_order": "antiferromagnetic"}, "notes_on_the_results": {"notes": ["The magnetic cell is twice as large as the crystal's primitive cell. That folds the bands, so the next band can be the same one, brought from another wavevector.", "A check of the slopes at some points suggests that the interpolation makes the electrons about 10% too heavy."], "on_the_method": {"known_error": "We have no test on magnets or on bands as narrow as its electrons' and holes', whose masses depend strongly on the functional and the U, and whose real carriers often hop as small polarons."}}, "run_times": {"this_property": ["r²SCAN+U single point with band energies, 5 runs (26 atoms, 150 k-points, spin-polarised): from 38 s (bands at 44 k-points) to 4.9 min (bands at 295 k-points) on 16 vCPUs, summing to 13 min.", "BoltzTraP2, band interpolation and Boltzmann transport (26 atoms, 24 bands, 544 irreducible k-points): 12 s on 4 vCPUs (AMD EPYC).", "Together these used 3.5 vCPU-hours."]}}